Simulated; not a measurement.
{"formula": "Ag3SbF8", "space_group": "C222", "property": "band gap under pressure", "method": {"name": "r²SCAN+rVV10, from cells of slightly less and more volume with the shape and atoms relaxed, at 0 K", "program": "dft", "known_error": "In our tests of r²SCAN on nine mostly stiff crystals without moments, the gap's dE/d ln V was on average 1.0 eV from the measured one and its dE/dP 7 meV per GPa, though a soft crystal's error per GPa can be many times that."}, "notes": ["The slopes leave out spin–orbit coupling, which can change them.", "The remaining notes are on the crystal's structure and ground state.", "r²SCAN+rVV10 puts Cu's and Ag's filled d levels too high, so such a compound's gap is typically 1 to 2 eV too narrow, and can close."], "caution": "Some of these results are doubtful; see the notes after them.", "values": {"gap_slope_with_pressure_meV_per_GPa": -121, "gap_slope_with_log_volume_eV": 1.69, "least_direct_gap_slope_with_log_volume_eV": 1.69, "hydrostatic_bulk_modulus_GPa": 14.0}, "structure": {"cell": {"a": 5.706, "b": 7.759, "c": 8.963}, "sites": [["Ag", "2a", 0, 0, 0], ["Ag", "4k", 0.25, 0.25, 0.8007], ["Sb", "2d", 0, 0, 0.5], ["F", "4g", 0, 0.2712, 0], ["F", "4h", 0, 0.2425, 0.5], ["F", "8l", 0.2308, -0.0045, 0.6535]], "relaxed_in": "r²SCAN+rVV10", "starting_structure": "a calculated one from the Alexandria database"}, "ground_state": {"method": "r²SCAN+rVV10", "program": "dft", "energy_above_hull_meV_per_atom": 129, "band_gap_eV": 1.58, "band_gap_with_spin_orbit_eV": 1.53, "magnetic_order": "none"}, "notes_on_the_results": {"notes": ["With 2% less and more volume (steps of 0.02 in ln V), and the shape and atoms relaxed, the pressure changes by +0.31 and −0.25 GPa, which is a bulk modulus of 14.0 GPa. Each 1% of volume changes a by 0.57%, b by 0.66% and c by −0.23%.", "The r²SCAN+rVV10 gap changes by −35 meV when squeezed and by +33 meV when stretched, so dE/d ln V is 1.69 eV and dE/dP is −120.8 meV per GPa.", "The gap stays direct, so the least direct gap has nearly the same slope.", "A small strain leads to a lower energy, so the structure may be unstable, and these results are for it with its symmetry kept.", "The remaining notes are on the crystal's structure and ground state.", "The crystal's relaxation moved far from the starting structure.", "The crystal's strongest bonds, judged by their lengths, formed layers before its relaxation, and now form a three-dimensional network."]}, "run_times": {"this_property": ["r²SCAN+rVV10 relaxation in a fixed cell, 8 runs (12 atoms, 240 k-points): from 12 s (1 step) to 24 s (4 steps) on 16 vCPUs (AMD EPYC), summing to 2.6 min.", "r²SCAN+rVV10 single point with band energies, 3 runs (12 atoms, 48 k-points, bands at 42 k-points): 16 to 20 s each on 4 vCPUs (AMD EPYC), summing to 54 s.", "Together these used 45 vCPU-minutes."]}}